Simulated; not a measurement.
{"formula": "ScCoSn", "space_group": "Cmcm", "property": "Mössbauer parameters", "of": {"nucleus": "119Sn"}, "method": {"name": "r²SCAN", "program": "dft", "known_error": "In our tests its isomer shifts missed 27 measured ones by 0.12 mm/s on average, and its splittings were typically a quarter off, and too large for tin(II)."}, "notes": ["The parameters are for atoms at rest. Velocities are for the γ ray of 23.87 keV. The splitting has the sign of eQVzz, for the excited level's tabulated quadrupole moment Q of −132 mb (Stone, IAEA, INDC(NDS)-0833, 2021).", "The hyperfine field rests on the calculated magnetic order, leaves out its orbital and dipolar parts, and isn't given as a value. At Sb in Pd₂MnSb it was 15% too large (Phys. Rev. C 13, OSTI 7362589).", "The isomer shift is against CaSnO₃ or SnO₂, from the density at the nucleus by a straight line that is fitted to the measured shifts of 27 sites. How well it ranks similar crystals hasn't been tested.", "Spin–orbit coupling is left out, which can move the gradients at and beside Sn. In our tests it moved some heavy elements' by next to nothing, and Bi's in Bi₂Se₃ by over half.", "The gradients are those of the magnetic state, whose order, uneven filling of the orbitals or slight distortion can give a site a gradient or an asymmetry that the structure's symmetry forbids.", "Where the asymmetry is near 1, the signs and Vzz's axis say little.", "The remaining notes are on the crystal's structure and ground state.", "r²SCAN puts the magnetic metals Cr, Fe and Co too low in energy beside many of their compounds, so one that has been made can seem unstable, most of all where that element is among its competing phases.", "r²SCAN can give a metal moments that are too large, or that the real one lacks, and can choose the wrong order."], "caution": "The crystal's structure or ground state is in some doubt; see the notes after the results.", "structure": {"cell": {"a": 4.263, "b": 11.609, "c": 4.339}, "sites": [["Sc", "4c", 0, 0.108, 0.25], ["Co", "4c", 0, 0.7543, 0.25], ["Sn", "4c", 0, 0.3822, 0.25]], "relaxed_in": "r²SCAN", "starting_structure": "a calculated one from the Alexandria database"}, "values": {"sites": {"Sn": {"isomer_shift_mm_per_s": 1.63, "quadrupole_splitting_mm_per_s": -0.97, "Vzz_1e21_V_per_m2": 10.3, "asymmetry": 0.91, "Vzz_axis": "along b", "contact_hyperfine_field_T": null}}}, "ground_state": {"method": "r²SCAN", "program": "dft", "energy_above_hull_meV_per_atom": 57, "magnetic_order": "antiferromagnetic"}, "notes_on_the_results": {"notes": ["At Sn the calculation gives a contact hyperfine field of size 25.3 T.", "By Löwdin's projections, Sn's valence shell holds 1.42 s and 3.25 p electrons, of which the p orbital along the axis of Vzz holds 1.00 electrons, and the two across it 1.12 each on average. These counts move charge from anions to cations, so they compare only between sites with like neighbours, and to about 0.03 electron. In our tests an imbalance of under 0.2 electron followed the gradient poorly. In a few test crystals an s electron was worth about +3.6 mm/s of shift, and a p electron −0.4.", "The remaining notes are on the crystal's structure and ground state.", "Another structure of this formula, one from the Materials Project in space group Pnma, lies 35 meV per atom below the crystal."]}, "run_times": {"this_property": ["r²SCAN single point with electric field gradients, 2 runs (12 atoms, spin-polarised): 40 s (384 k-points) and 65 s (880 k-points) on 16 vCPUs (Intel Xeon).", "r²SCAN single point (12 atoms, 432 k-points, spin-polarised): 51 s on 16 vCPUs (Intel Xeon).", "Together these used 42 vCPU-minutes."]}}